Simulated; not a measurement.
{"formula": "K2Sr(SeO4)2", "space_group": "R-3m", "property": "Bader charges", "method": {"name": "r²SCAN, with Bader's analysis of the density", "program": "our DFT code", "known_error": "In our tests on over 100 crystals, our DFT code's and VASP's mean charges of an element differed by 0.01 e in the median, and by about 0.3 e at most, in perchlorates, where our DFT code's match a calculation with all the electrons."}, "notes": ["A Bader charge is not an oxidation state: in a salt it's usually smaller, and in an alloy it also counts how the atoms share the space.", "Our own script averages the atoms' charges, and gives any maximum of the density on a bond between two like atoms of a non-metal or metalloid to those atoms.", "The remaining notes are on the crystal's structure and ground state.", "The gap in r²SCAN is typically 20 to 30% too narrow, by our tests."], "values": {"mean_charges_e": {"K": 0.89, "Sr": 1.72, "Se": 2.96, "O": -1.18}, "mean_basin_volumes_Å3": {"K": 18.0, "Sr": 17.5, "Se": 8.0, "O": 15.9}}, "structure": {"cell": {"a": 5.673, "c": 21.152}, "sites": [["K", "6c", 0, 0, 0.1992], ["Sr", "3a", 0, 0, 0], ["Se", "6c", 0, 0, 0.4012], ["O", "6c", 0, 0, 0.3236], ["O", "18h", 0.1586, 0.8414, 0.5733]], "relaxed_in": "r²SCAN", "starting_structure": "a calculated one, made by putting other elements into a structure from the Materials Project or the Crystallography Open Database and relaxing it with the learned potential PET-OMat"}, "ground_state": {"method": "r²SCAN", "program": "our DFT code", "energy_above_hull_meV_per_atom": 0, "magnetic_order": "none"}, "run_times": {"this_property": ["Our DFT code, r²SCAN single point with Bader charges (13 atoms, 196 k-points): 14 s on 4 vCPUs (Intel Xeon)."]}}